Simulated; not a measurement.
{"step": "Si2Cl6* → 2 SiCl3*", "covered_by": "PF3*, 2 in the cell, or 1.7 a nm²", "face": "NiSi₂(111)", "about": "Part of a network of reactions for the thermal atomic layer deposition of NiSi2 on itself. The slab was cut from the crystal at rev-vdW-DF2's lattice (a = 5.437 Å), and is 10.9 Å thick, with its lowest 50% of atoms held and Si outermost. In rev-vdW-DF2 it had the lowest surface energy of 18 endings of 9 low-index faces that aren't polar, each in its smallest cell, at chemical potentials midway between those of the film's equilibria with its two neighbouring solids. In rev-vdW-DF2's tests of this slab with Cl, CO and an adatom, a finer k-mesh than the energies' moved an energy of adsorption by up to 0.02 eV (2.5%), a wider cell (where the site was the same) by 0.009 eV (1.1%), and more held layers by 0.01 eV (1.2%), where the percentages are of those energies' mean size.", "method": "Plane-wave PAW DFT in our DFT code. rev-vdW-DF2 made the structures and vibrations, from starts that learned potentials proposed, and r²SCAN+rVV10, optB88-vdW and RPBE are single points on those structures. optB88-vdW is close kin to rev-vdW-DF2, so their agreement shows little. RPBE has no dispersion, so it binds large fragments too weakly, to the slab and to each other. A star marks what is adsorbed. Energies are electronic, with no zero-point energy unless they say so. PET-MAD ran with D3 dispersion. The slab is Ni36Si72, with its lowest 54 atoms held, in a cell of 1.15 nm² by 30 Å, with a dipole correction. Its k-mesh is 2×2 shifted for structures and 3×3 shifted for energies, which are extrapolated from a Gaussian smearing of 0.2 eV. Each energy had a search for lower electronic states. rev-vdW-DF2's also tested for a magnet, and the other methods have spin only where it found one. In a bond or a structure the slab's atoms are marked (s) and the layer's (l), and z is from the slab's highest atom under the layer alone. Atoms count as bonded within 1.22 times the sum of their covalent radii plus 0.1 Å, and hollows of different stacking aren't told apart. Wavenumbers are with the slab held still, so by the reduced mass the stretch of a bond to one of its atoms is too low, by up to about half where that atom is much the lighter. The layer is held still too, so the stretch of a heavy atom's bond to one of its light atoms can be several times too low. The layer's copies are spectators, and whatever the equation names is added to them. Every structure has that same count, which stay whole on the slab but are arranged anew, and its energy is taken against the layer alone, as its own search arranged it, which needn't be the lowest way. What is added can squeeze the spectators into the rest of a small cell, which can cost more than on a wide face at this coverage. Only a metal atom that is added, bare or in a complex, may bond to spectators, and not if one of its ligands is their like. Any other bond to one counts as another species, and so as another step. Whether such a layer would form, or last at a process's temperature, isn't tested here. Each reactant and product is at its lowest found, in a cell of its own with the whole layer. But Si2Cl6* was sought by landing the free molecule, so a lower form may lie behind a barrier. A path may pass through such a form, and the values still count from the given one.", "the_layer_alone_in_rev-vdW-DF2": {"copies_by_their_bonds": {"P to 1 Si": 2}}, "search": "The learned potential PET-MAD began 36 scans and 80 guesses with the bonds half made, and refined the lowest.", "known_errors": ["Against 15 barriers of small molecules on Ru, Rh, Ir and NiAl, derived from measurements (three are those of functionals that match molecular beams, one of them RPBE), the mean absolute error was 0.41 eV (46% of the mean size) in rev-vdW-DF2, 0.50 (55%) in r²SCAN+rVV10, 0.35 (39%) in optB88-vdW and 0.16 (18%) in RPBE. On average rev-vdW-DF2 put the 7 from the gas 0.56 eV (77%) too low, the 5 splittings on the surface 0.29 eV (31%) too low and the 3 recombinations 0.28 eV (22%) too high. In rev-vdW-DF2, 29 differences between them of over 0.2 eV (0.87 on average) were 58% off, and 86% had the right sign. So rev-vdW-DF2 missed our pass mark (0.2 eV and 25%, with differences under 50% off and 85% right in sign). RPBE met it. Trends between faces are barely tested. No measured case had a halogen, a precursor or a large ligand, or was on Mo or a silicide.", "That check is of clean faces. Among spectators only two values were checked, water's binding among O on Ru and CO's barrier to burning among O on Rh (with 0.44 of a layer, against the measured 0.5), and the mean absolute error was 0.18 eV (20% of the mean size) in rev-vdW-DF2, 0.33 (37%) in r²SCAN+rVV10, 0.18 (21%) in optB88-vdW and 0.27 (30%) in RPBE. These are too few for a pass.", "A lower arrangement may exist. A fragment that is no step's reactant has seldom had such a start.", "Of 161 random states and tops on covered faces, a search twice as long from another seed found one lower by over 0.1 eV for 29 (18%), by 1.12 eV at most, and only a higher one for 25. It found one for 1 of the 2 that had none.", "In 14 random cases with no spin in the narrower cells, VASP's r²SCAN+rVV10 gave the saddles' heights over their two ends within 0.008 eV of this program's on average (1.0% of their mean size), and 0.04 eV at worst."], "outcome": "Its barrier is unknown, which doesn't show that the step is slow. At the top that was found, a spectator had reacted or been pushed off, or an atom of the slab had left its site. That may mean that the layer leaves it no room or reacts with it, or only that the search failed.", "run_times": ["a search for a fragment's layers with the learned potential PET-MAD (144 atoms): 3,262 s on 16 vCPUs (AMD EPYC).", "anneals by molecular dynamics, and relaxations with a learned potential, and not DFT (116 atoms): 118 s on one shared H100.", "relaxations with a learned potential, and not DFT (116 atoms): 2 s on one shared H100.", "rev-vdW-DF2 relaxation of a slab in our DFT code, 4 runs (116 atoms): 98 to 170 s each on 16 vCPUs (AMD EPYC).", "rev-vdW-DF2 single point on a slab in our DFT code, with a search for lower electronic states, 4 runs (116 to 124 atoms): 72 to 901 s each on 16 vCPUs (AMD EPYC, Intel Xeon).", "a search for a fragment's poses with the learned potential PET-MAD (116 atoms): 543 s on 16 vCPUs (Intel Xeon).", "a search for a step's saddles with the learned potential PET-MAD, 2 runs (116 to 124 atoms): 6,800 to 6,994 s each on 16 vCPUs (AMD EPYC, Intel Xeon).", "a search for a fragment's poses among spectators with the learned potential PET-MAD (124 atoms): 476 s on 16 vCPUs (AMD EPYC).", "rev-vdW-DF2 search for a saddle and its ends in our DFT code, with the learned potential PET-MAD choosing the steps (124 atoms): 3,900 s on 16 vCPUs (Intel Xeon).", "r²SCAN+rVV10 single point on a slab in our DFT code, with a search for lower electronic states, 2 runs (116 to 124 atoms): 287 to 446 s each on 16 vCPUs (Intel Xeon).", "optB88-vdW single point on a slab in our DFT code, with a search for lower electronic states, 2 runs (116 to 124 atoms): 86 to 125 s each on 16 vCPUs (Intel Xeon).", "RPBE single point on a slab in our DFT code, with a search for lower electronic states, 2 runs (116 to 124 atoms): 132 to 144 s each on 16 vCPUs (Intel Xeon).", "rev-vdW-DF2 force constants of an adsorbate by finite differences in our DFT code, 2 runs (124 atoms): 795 to 1,212 s each on 16 vCPUs (Intel Xeon)."]}